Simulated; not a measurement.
{"formula": "AcP2O6Cl", "space_group": "C2/c", "property": "spin–orbit splittings at the band edges", "method": {"name": "r²SCAN with spin–orbit coupling", "program": "dft", "known_error": "In our tests on 11 semiconductors with no atom heavier than tellurium, r²SCAN's split-off energies were typically 5% under the measured ones (in Carrier and Wei, arXiv:cond-mat/0403409), while its gaps are usually too narrow, and its spin splittings have had only one test against measurement (Sakano et al., arXiv:1205.3005)."}, "notes": ["The bands, and so the gap, were made self-consistent with spin–orbit coupling, with no atom moved.", "The crystal has an inversion, which with time reversal keeps every level twofold, so no band's spins are split.", "The remaining notes are on the crystal's structure and ground state.", "The gap in r²SCAN is typically 20 to 30% too narrow, by our tests."], "caution": "The crystal's structure or ground state is in some doubt; see the notes after the results.", "structure": {"cell": {"a": 12.301, "b": 10.821, "c": 4.454, "beta": 92.03}, "sites": [["Ac", "4e", 0, 0.2777, 0.25], ["P", "8f", 0.2308, 0.4128, 0.81], ["O", "8f", 0.1125, 0.3795, 0.7603], ["O", "8f", 0.2491, 0.4566, 1.1494], ["O", "8f", 0.1852, 0.1795, 0.2586], ["Cl", "4e", 0, 0.8891, 0.25]], "relaxed_in": "r²SCAN", "starting_structure": "a calculated one from the Alexandria database"}, "values": {"r²SCAN_gap_without_the_coupling_eV": 5.14, "r²SCAN_gap_with_the_coupling_eV": 5.13, "valence_top_at": "Γ", "conduction_bottom_at": "Γ", "valence_spin_splitting_meV": 0, "valence_spin_splitting_coefficient_α_eV_Å": 0, "conduction_spin_splitting_meV": 0, "conduction_spin_splitting_coefficient_α_eV_Å": 0}, "ground_state": {"method": "r²SCAN", "program": "dft", "energy_above_hull_meV_per_atom": 49, "magnetic_order": "none"}, "notes_on_the_results": {"notes": ["Without the coupling, neither edge is a threefold level that lies clear of the other bands, so no split-off energy is given.", "The remaining notes are on the crystal's structure and ground state.", "The crystal's relaxation moved far from the starting structure."]}, "run_times": {"this_property": ["r²SCAN+SOC single point with band energies (20 atoms, 36 k-points, with a search for the band edges over many further k-points): 6.8 min on 16 vCPUs (Intel Xeon)."]}}